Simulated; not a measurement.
{"formula": "BaLa2ZnS5", "space_group": "I4/mcm", "property": "point defect", "of": {"defect": "Zn vacancy"}, "method": {"name": "DD-RSH-CAM supercell at one k-point, with the atoms held where r²SCAN left them after a search in PBEsol, and corrected for its size", "program": "VASP 6.6.1, with our DFT code for the band gap and the permittivities, and pydefect 0.10.1 for the correction", "known_error": "This sort of defect wasn't checked systematically, but donors' levels deeper than 0.1 eV were 0.4 eV from measured ones on average, and anion vacancies' 0.2 eV."}, "notes": ["Charges from +2 to −2 were calculated, in a supercell of 72 atoms whose images lie 11.3 Å apart. There, at one mean-value k-point, away from Γ, VASP relaxed 26 defect structures with PBEsol, and then, with r²SCAN, the best at each charge that the defect held. A relaxation stops, often at its first step in the second functional, once it is predicted to gain under 4 meV more in the first or 8 meV in the second, and that gain is counted. One that runs out of steps may have up to 50 meV left. The size correction (after Kumagai and Oba) uses a static permittivity of 20 to 22 by axis.", "At a charge of 0 or above, the vacancy's holes can bond the anions around it in many ways. So further starting structures brought those anions together, or moved one towards the empty site. The most promising new structures, if any, were also relaxed in r²SCAN, and count where it finds them clearly lower. A still lower one isn't ruled out. Much of the conduction-band bottom lies on La, whose 4f levels r²SCAN misplaces, so the defect's levels are less sure than usual.", "The remaining notes are on the crystal's structure and ground state.", "The gap in r²SCAN is typically 20 to 30% too narrow, by our tests."], "values": {"host_band_gap_eV": 2.62, "stable_charges": [2, 0, -2], "transition_levels": [{"charges": "+2/0", "above_valence_band_eV": 0.83, "below_conduction_band_eV": 1.79}, {"charges": "0/-2", "above_valence_band_eV": 1.12, "below_conduction_band_eV": 1.51}]}, "structure": {"cell": {"a": 8.009, "c": 13.671}, "sites": [["Ba", "4a", 0, 0, 0.25], ["La", "8h", 0.1632, 0.6632, 0], ["Zn", "4b", 0, 0.5, 0.25], ["S", "4c", 0, 0, 0], ["S", "16l", 0.1495, 0.6495, 0.3633]], "relaxed_in": "r²SCAN", "starting_structure": "a measured one from the Crystallography Open Database"}, "ground_state": {"method": "r²SCAN", "program": "our DFT code", "energy_above_hull_meV_per_atom": 0, "magnetic_order": "none"}, "notes_on_the_results": {"notes": ["VASP then ran DD-RSH-CAM on six of the defect's structures and on the perfect cell, with the atoms held. Those are the states that were stable in r²SCAN or might become so, and the hybrid hasn't tested any other charge. The valence-band top is the perfect cell's highest level, moved by r²SCAN's step from its k-point to the true top, and the gap of 2.6 eV is DD-RSH-CAM's by our DFT code. DD-RSH-CAM's share of exact exchange falls from 100% at short range to 16% at long range, which is the inverse of the crystal's electronic permittivity, and is half way between at 0.4 Å.", "As the Fermi level rises through the gap, the defect's charge goes from +2 to 0, then −2. (+2/0) lies 0.83 eV above the valence-band top and 1.79 eV below the conduction-band bottom. It takes more than one electron at once (negative U), and there the charge +1 lies 0.41 eV higher. (0/−2) lies 1.12 eV above the valence-band top and 1.51 eV below the conduction-band bottom. It takes more than one electron at once (negative U), and there the charge −1 lies 0.42 eV higher.", "Counting from the valence-band top, the study from r²SCAN's energies, in HSE06's gap of 2.3 eV, has (+2/0) at 0.56 eV; (0/−2) at 0.83 eV. That puts (+2/0) 1.78 eV and (0/−2) 1.50 eV below HSE06's conduction-band bottom.", "At a charge of −2, its 4 nearest S (at first 2.29 Å away) move about 0.05 Å outwards. At a charge of 0, its 4 nearest S (at first 2.29 Å away) move by up to 0.5 Å inwards, and two S have formed a bond of 2.08 Å. At a charge of +2, its 4 nearest S (at first 2.29 Å away) move about 0.45 Å inwards, and 4 atoms have between them formed 2 S–S bonds of 2.09 Å."]}, "run_times": {"this_property": ["Our DFT code, r²SCAN DFPT permittivity and Born charges with their ground state (18 atoms, 32 k-points, further k-points of its own for the field's response): 27 s on 16 vCPUs (AMD EPYC).", "Our DFT code, RPA@r²SCAN dielectric matrix at one q-point with its ground state (18 atoms, 1 k-point, 1,829 empty bands, 150 eV screening cutoff): 45 s on 16 vCPUs (AMD EPYC).", "Our DFT code, DD-RSH-CAM single point (18 atoms, 3×3×3 k-mesh): 99 s on 16 vCPUs (AMD EPYC).", "Our DFT code, DD-RSH-CAM's screened stand-in single point with band energies (18 atoms, 3×3×3 k-mesh, bands at 1 k-point): 1.9 min on 16 vCPUs (AMD EPYC).", "Our DFT code, r²SCAN single point (18 atoms, 3×3×3 k-mesh): 11 s on 4 vCPUs (AMD EPYC).", "Our DFT code, HSE06 single point with band energies (18 atoms, 3×3×3 k-mesh, bands at 1 k-point): 1.8 min on 16 vCPUs (AMD EPYC).", "Our DFT code, r²SCAN single point with band energies (18 atoms, 75 k-points, bands at 4 k-points): 19 s on 4 vCPUs (AMD EPYC).", "Our DFT code, r²SCAN DFPT Γ-point phonons, permittivity and Born charges with their ground state (18 atoms, 32 k-points, further k-points of its own for the field's response): 43 s on 16 vCPUs (AMD EPYC).", "pydefect, finite-size charge corrections, 31 runs: 2 to 5 s each on 4 vCPUs, summing to 97 s.", "Its runs, timed or not, include those on the perfect crystal, and the semilocal search for the defect's structures."]}}